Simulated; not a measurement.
{"material": "La3RuI3", "space_group": "P2_1/m (11)", "method": "Plane-wave PAW DFT in our DFT code, on a perfect, fully ordered crystal, which may really be disordered, or stable only at another pressure or temperature. The main method, r²SCAN, relaxed it at 0 K within its space group, and searched its primitive cell for a lower electronic or magnetic state. Its Fermi surface is in r²SCAN, PBEsol, LAK (the meta-GGA of Lebeda, Aschebrock and Kümmel), HSE06 and r²SCAN with spin–orbit coupling, all from that structure and any moments, with no further search. Spin–orbit coupling is left out unless it's named. The interpolated bands were cut into sheets at a row of energies, for a thermal mean at 295 K, and Chambers's formula was summed over the electrons' semiclassical orbits on them, without magnetic breakdown. Except in any section on phonons, the scattering isn't calculated. Every state is assumed to have either the same mean free path λ or the same relaxation time, whose size then cancels from the weak-field Hall coefficient. In r²SCAN with spin–orbit coupling the sheets are the program's coarser ones, since the run with the usual ones failed. The Hall tensors for assumed scattering in r²SCAN, PBEsol and r²SCAN with spin–orbit coupling, at 295 and 0 K, and any bands' parts of them, come instead from further runs, in which our own code summed the weak-field limit of Chambers's formula over the sheets' triangles, with no orbits. Those sheets were cut at the usual accuracy.", "definitions": "The Hall tensor R is that of E = (R B) × J, and is negative for electrons. Its mean is a third of its trace. The Hall density is 1/|eR|, from that mean, and counts the carriers only for a single round pocket. ρλ is the resistivity times an equal path, and its mean is that of the mean conductivity. The Hall mobility is the size of the mean R over the mean resistivity, so in an anisotropic metal it mixes directions. It's left out where the anisotropy is extreme, or puts it above the mobility for every choice of axes. The ballistic conductance is per area of the named plane. x lies along a, y in the plane of a and b, and z at right angles to both.", "tests": "Our tests, as shares of a Hall tensor's largest component (or of 0.5e-10 m³/C, if that is more), for assumed scattering: in the main method, finer meshes and sheets moved about 4,000 metals' tensors at 0 K by a median 0.3%, about one in 100 by over 10%, and the worst by 56%. Our own sum over the triangles stands in for the orbits where the usual sheets failed, where ρλ differs over tenfold between directions, or where the tensors at 0 and 295 K lie very far apart. In PBEsol, VASP with BoltzTraP2 repeated 131 cells of up to 8 atoms within a median 2.5% for equal paths and 5% for equal times, though a tenth were over about 20% off, and the worst 73%. The finer settings moved the mean transverse magnetoresistance at 100 T nm by a median 0.3% of itself and up to 20%, where it's over 0.001%. HSE06's k-mesh is twice as coarse as the others', and neither it nor the phonons' meshes were tested.", "lab_check": "Our Hall coefficients missed their lab check, which was fixed beforehand for equal paths. In 15 nonmagnetic compounds at room temperature, two of them silicides and none an aluminide, the main method's differed from the measured ones by a median 59%, with one sign wrong, and 5 of 14 elements' signs were wrong too. For equal times the compounds' differed by 57%, with no sign wrong. With the phonons' own scattering they differed by 39%, with no sign wrong, in the 14 that gave a value. Most of the measurements are of films or were read off figures, and three doubtful ones were left out. Other studies of three of our worst misses, which we looked for only afterwards, differ from those used by up to tenfold and lie nearer to ours, so these figures may overstate our errors up to twofold.", "doubts": ["Dispersion may matter to its structure, and was left out, so any weakly bound layers or chains may lie too far apart.", "Some of these results are doubtful; see the notes after them."], "with_the_phonons'_scattering": "Its phonons weren't calculated, so its stability is unchecked too.", "Hall_coefficient_at_295_K_for_assumed_scattering_1e-10_m3_C": {"r²SCAN": {"equal_mean_free_paths": {"xx": 299.0, "xz": 8.85, "yy": 593.0, "zx": 9.51, "zz": 337.0, "mean": 410.0}, "equal_relaxation_times": {"xx": 325.0, "xz": 20.1, "yy": 505.0, "zx": 10.5, "zz": 137.0, "mean": 322.0}}, "PBEsol": {"equal_mean_free_paths": {"xx": 226.0, "xz": 32.0, "yy": 417.0, "zx": 25.2, "zz": 193.0, "mean": 279.0}, "equal_relaxation_times": {"xx": 241.0, "xz": 23.5, "yy": 373.0, "zx": 11.8, "zz": 72.3, "mean": 229.0}}, "r²SCAN with spin–orbit coupling": {"equal_mean_free_paths": {"xx": 301.0, "xz": 9.6, "yy": 588.0, "zx": 9.21, "zz": 316.0, "mean": 401.0}, "equal_relaxation_times": {"xx": 333.0, "xz": 19.9, "yy": 501.0, "zx": 9.66, "zz": 123.0, "mean": 319.0}}}, "no_result": {"LAK": "It has a gap, or at least no Fermi surface that could be resolved at 0 K.", "HSE06": "It has a gap, or at least no Fermi surface that could be resolved at 0 K."}, "its_mean_for_equal_paths": {"sign": "All 3 methods with a value have it positive, though they share that assumption.", "range_across_methods_1e-10_m3_C": 131.0, "as_percent_of_their_mean_size": 36.0}, "from_that_mean": {"r²SCAN": {"sign": "as of holes", "Hall_density_1e22_per_cm3": 0.0152, "Hall_density_per_atom": 0.00575, "Hall_mobility_for_each_nm_of_path_cm2_V_s": 18.5}, "PBEsol": {"sign": "as of holes", "Hall_density_1e22_per_cm3": 0.0224, "Hall_density_per_atom": 0.00845, "Hall_mobility_for_each_nm_of_path_cm2_V_s": 16.4}, "r²SCAN with spin–orbit coupling": {"sign": "as of holes", "Hall_density_1e22_per_cm3": 0.0156, "Hall_density_per_atom": 0.00587, "Hall_mobility_for_each_nm_of_path_cm2_V_s": 17.8}}, "by_band_in_r²SCAN_for_equal_paths": {"about": "The bands near the Fermi level, upwards in energy, but for those with next to no part. Two that a screw axis sticks together on a face of the zone count as one.", "bands": [{"percent_of_the_conductivity": 52.2, "part_of_the_mean_Hall_coefficient_1e-10_m3_C": 620.0}, {"percent_of_the_conductivity": 47.8, "part_of_the_mean_Hall_coefficient_1e-10_m3_C": -210.0}]}, "magnetoresistance": {"about": "The rise of the resistivity in a field, in % and to no finer than 0.001, for equal paths. It depends only on the field times the path. A mean is over fields and currents along x, y and z. These values have no lab check.", "transverse_mean": {"r²SCAN": {"100 T nm": 7.0, "1000 T nm": 140.0}, "PBEsol": {"100 T nm": 6.5, "1000 T nm": 130.0}, "r²SCAN with spin–orbit coupling": {"100 T nm": 6.6, "1000 T nm": 130.0}}, "longitudinal_mean": {"r²SCAN": {"100 T nm": 4.3, "1000 T nm": 33.0}, "PBEsol": {"100 T nm": 4.1, "1000 T nm": 35.0}, "r²SCAN with spin–orbit coupling": {"100 T nm": 4.0, "1000 T nm": 32.0}}, "in_r²SCAN_at_100_T_nm": {"field along x": {"current along x": 7.0, "current along y": 8.5, "current along z": 17.0}, "field along y": {"current along x": 1.2, "current along y": 0.6, "current along z": 2.1}, "field along z": {"current along x": 8.7, "current along y": 4.5, "current along z": 5.3}}}, "Fermi_surface": {"r²SCAN": {"rho_lambda_1e-16_ohm_m2": {"xx": 1320.0, "xz": 55.5, "yy": 82.9, "zx": 55.5, "zz": 1460.0, "mean": 222.0}, "mean_speed_1e5_m_s": 2.89, "ballistic_conductance_1e15_S_m2": {"(001)": 0.0109, "(100)": 0.0126, "(010)": 0.0633, "(110)": 0.0576, "(101)": 0.0116, "(011)": 0.0598, "(111)": 0.0546}}, "PBEsol": {"rho_lambda_1e-16_ohm_m2": {"xx": 925.0, "xz": 46.4, "yy": 63.8, "zx": 46.4, "zz": 1120.0, "mean": 170.0}, "mean_speed_1e5_m_s": 2.98, "ballistic_conductance_1e15_S_m2": {"(001)": 0.0146, "(100)": 0.0174, "(010)": 0.0825, "(110)": 0.0751, "(101)": 0.0158, "(011)": 0.0779, "(111)": 0.0711}}, "r²SCAN with spin–orbit coupling": {"rho_lambda_1e-16_ohm_m2": {"xx": 1320.0, "xz": 59.3, "yy": 84.4, "zx": 59.3, "zz": 1450.0, "mean": 226.0}, "mean_speed_1e5_m_s": 2.85, "ballistic_conductance_1e15_S_m2": {"(001)": 0.0109, "(100)": 0.0125, "(010)": 0.0623, "(110)": 0.0567, "(101)": 0.0115, "(011)": 0.0588, "(111)": 0.0537}}}, "at_0_K": {"Hall_coefficient_1e-10_m3_C": {"r²SCAN": {"equal_mean_free_paths": {"xx": -7810.0, "xz": 1490.0, "yy": -6600.0, "zx": 1630.0, "zz": 1770.0, "mean": -4210.0}, "equal_relaxation_times": {"xx": 5020.0, "xz": 987.0, "yy": 2600.0, "zx": 646.0, "zz": 3530.0, "mean": 3710.0}}, "PBEsol": {"equal_mean_free_paths": {"xx": -808.0, "xz": 200.0, "yy": -366.0, "zx": 223.0, "zz": 357.0, "mean": -272.0}, "equal_relaxation_times": {"xx": 600.0, "xz": 139.0, "yy": 705.0, "zx": 106.0, "zz": 413.0, "mean": 573.0}}, "LAK": "It has a gap, or at least no Fermi surface that could be resolved at 0 K.", "HSE06": "It has a gap, or at least no Fermi surface that could be resolved at 0 K.", "r²SCAN with spin–orbit coupling": {"equal_mean_free_paths": {"xx": -4910.0, "xz": 523.0, "yy": -7450.0, "zx": 724.0, "zz": 1240.0, "mean": -3710.0}, "equal_relaxation_times": {"xx": 5970.0, "xz": 899.0, "yy": 2680.0, "zx": 499.0, "zz": 3690.0, "mean": 4110.0}}}, "largest_change_of_a_component_with_finer_meshes_and_sheets_in_r²SCAN": {"equal_mean_free_paths": {"1e-10_m3_C": 98.0, "percent_of_the_largest_component": 1.3}, "equal_relaxation_times": {"1e-10_m3_C": 41.0, "percent_of_the_largest_component": 0.8}}}, "copper_calculated_likewise": {"Hall_coefficient_at_295_K_1e-10_m3_C": {"with_the_phonons'_scattering": {"r²SCAN": -0.399, "PBEsol": -0.389, "RPBE": -0.477}, "equal_mean_free_paths": {"r²SCAN": -0.357, "PBEsol": -0.358, "LAK": -0.35, "HSE06": -0.375}, "equal_relaxation_times": {"r²SCAN": -0.452, "PBEsol": -0.453, "LAK": -0.444, "HSE06": -0.472}}, "transverse_magnetoresistance_at_100_T_nm_percent": {"r²SCAN": 0.027, "PBEsol": 0.027, "LAK": 0.027, "HSE06": 0.028}}, "structure_in_r²SCAN": {"conventional_cell": {"lengths_A": [9.612, 4.4084, 12.4964], "angles_deg": [90.0, 93.16, 90.0]}, "primitive_vectors_A": [[9.612, 0.0, 0.0], [0.0, 4.4084, 0.0], [-0.689, 0.0, 12.4774]], "fractional_sites": [["La", 0.0955, 0.25, 0.3971], ["La", 0.9045, 0.75, 0.6029], ["La", 0.1181, 0.25, 0.8299], ["La", 0.8819, 0.75, 0.1701], ["La", 0.6812, 0.25, 0.3765], ["La", 0.3188, 0.75, 0.6235], ["Ru", 0.117, 0.25, 0.6339], ["Ru", 0.883, 0.75, 0.3661], ["I", 0.1313, 0.25, 0.121], ["I", 0.8687, 0.75, 0.879], ["I", 0.6091, 0.25, 0.6355], ["I", 0.3909, 0.75, 0.3645], ["I", 0.6315, 0.25, 0.1164], ["I", 0.3685, 0.75, 0.8836]]}, "notes_on_the_results": {"doubts": ["In r²SCAN, PBEsol and r²SCAN with spin–orbit coupling its Fermi surface is small, so a slight shift of its bands or slight doping could change these values greatly.", "It has a gap, or nearly one, in LAK and HSE06, so it may be no metal. A hybrid's coarse mesh can open a false gap.", "In r²SCAN its ρλ differs 18-fold between directions, so a polycrystal's Hall coefficient can lie far from this mean."]}, "run_times": ["r²SCAN relaxation of the crystal, with a search for lower electronic states, in our DFT code (14 atoms): 1,304 s on 32 vCPUs (Intel Xeon).", "r²SCAN Fermi sheets at 0 K, with their orbits in a magnetic field, in our DFT code, 2 runs (14 atoms): 123 to 334 s each on 16 vCPUs (AMD EPYC 9755, Intel Xeon).", "r²SCAN Fermi sheets at 295 K, with their orbits in a magnetic field, in our DFT code (14 atoms): 581 s on 16 vCPUs (Intel Xeon).", "PBEsol Fermi sheets at 295 K, with their orbits in a magnetic field, in our DFT code (14 atoms): 535 s on 16 vCPUs (AMD EPYC 9755).", "PBEsol Fermi sheets at 0 K, with their orbits in a magnetic field, in our DFT code (14 atoms): 140 s on 16 vCPUs (Intel Xeon).", "LAK Fermi sheets at 295 K, with their orbits in a magnetic field, in our DFT code (14 atoms): 347 s on 16 vCPUs (Intel Xeon).", "LAK Fermi sheets at 0 K, with their orbits in a magnetic field, in our DFT code (14 atoms): 153 s on 16 vCPUs (AMD EPYC 9755).", "HSE06 Fermi sheets at 295 K, with their orbits in a magnetic field, in our DFT code (14 atoms): 560 s on 16 vCPUs (AMD EPYC).", "HSE06 Fermi sheets at 0 K, with their orbits in a magnetic field, in our DFT code (14 atoms): 596 s on 16 vCPUs (AMD EPYC 9755).", "r²SCAN with spin–orbit coupling Fermi sheets at 295 K, with their orbits in a magnetic field, in our DFT code, in which at least one calculation stopped for want of memory: 1,377 s on 16 vCPUs (Intel Xeon).", "r²SCAN with spin–orbit coupling Fermi sheets at 295 K, with their orbits in a magnetic field, in our DFT code (14 atoms): 386 s on 16 vCPUs (AMD EPYC 9755).", "r²SCAN with spin–orbit coupling Fermi sheets at 0 K, with their orbits in a magnetic field, in our DFT code (14 atoms): 526 s on 16 vCPUs (AMD EPYC 9755).", "r²SCAN Fermi sheets at 295 K, for the sum over their triangles, in our DFT code (14 atoms): 933 s on 16 vCPUs (AMD EPYC 9755).", "PBEsol Fermi sheets at 295 K, for the sum over their triangles, in our DFT code (14 atoms): 618 s on 16 vCPUs (AMD EPYC).", "r²SCAN with spin–orbit coupling Fermi sheets at 295 K, for the sum over their triangles, in our DFT code, in which at least one calculation stopped for want of memory: 326 s on 16 vCPUs (AMD EPYC).", "r²SCAN with spin–orbit coupling Fermi sheets at 295 K, for the sum over their triangles, in our DFT code (14 atoms): 747 s on 32 vCPUs (AMD EPYC).", "r²SCAN Fermi sheets at 0 K, for the sum over their triangles, in our DFT code (14 atoms): 135 s on 16 vCPUs (AMD EPYC)."]}